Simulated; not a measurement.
{"formula": "Cs2RbSr2Br7", "space_group": "I4/mmm", "property": "band gap", "method": {"name": "HSE06, without phonons or spin–orbit coupling, but for the values that name the coupling", "program": "dft"}, "notes": ["Coordinates of k are in the reciprocal axes of the conventional cell."], "values": {"band_gap_eV": 5.28, "gap_type": "indirect", "valence_top_at": "zone-boundary point k = (0.5, 0.5, 0)", "conduction_bottom_at": "Γ", "least_direct_gap_eV": 5.46, "least_direct_gap_at": "Γ", "band_gap_with_spin_orbit_eV": 5.2}, "structure": {"cell": {"a": 5.875, "c": 29.508}, "sites": [["Cs", "4e", 0, 0, 0.1798], ["Rb", "2a", 0, 0, 0], ["Sr", "4e", 0, 0, 0.3991], ["Br", "2b", 0, 0, 0.5], ["Br", "4e", 0, 0, 0.2988], ["Br", "8g", 0, 0.5, 0.0941]], "relaxed_in": "r²SCAN+rVV10", "starting_structure": "a calculated one from the Alexandria database"}, "ground_state": {"method": "r²SCAN+rVV10", "program": "dft", "energy_above_hull_meV_per_atom": 64, "band_gap_eV": 4.7, "magnetic_order": "none"}, "notes_on_the_results": {"notes": ["The gap with spin–orbit coupling is HSE06's, less the 0.08 eV that the coupling takes from the gap in r²SCAN on this structure."], "on_the_method": {"known_error": "In our tests on ten ionic halides to which it gave 4 to 6 eV, HSE06 was 1.1 to 2.6 eV narrower than the measured band gap."}}, "run_times": {"this_property": ["HSE06 single point with band energies (12 atoms, 25 k-points, bands at 4 k-points): 22 s on 16 vCPUs (Intel Xeon).", "r²SCAN single point, 2 runs (12 atoms): 9 s (25 k-points) and 19 s (100 k-points) on 4 vCPUs (Intel Xeon).", "r²SCAN single point with band energies, 3 runs (12 atoms, 25 k-points): from 20 s (bands at 15 k-points) to 25 s (bands at 26 k-points) on 4 vCPUs (Intel Xeon), summing to 68 s.", "r²SCAN+SOC single point with band energies (12 atoms, 25 k-points, with a search for the band edges over many further k-points): 20 s on 16 vCPUs (Intel Xeon).", "Together these used 18 vCPU-minutes.", "Of these, the runs added for a study of the band edges with spin–orbit coupling (methods run: r²SCAN, r²SCAN+SOC) used 12 vCPU-minutes.", "A calculation may also rest on runs that weren't added for it."]}}